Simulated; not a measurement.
{"formula": "C6H6Br3N", "space_group": "P2_1/m", "property": "effective masses", "method": {"name": "r²SCAN+rVV10 without spin–orbit coupling or phonons, as the bare bands' conductivity masses, averaged over each edge's carriers at 300 K", "program": "The DFT code and BoltzTraP2 26.3.1", "known_error": "We have no test on crystals of molecules or on bands as narrow as its electrons', whose masses depend strongly on the functional, and whose real carriers often hop as small polarons."}, "notes": ["A carrier's mass is the harmonic mean over directions.", "The distance to the next band is the least at one k-point, among the states within 0.1 eV of the edge.", "Coordinates of k are in the reciprocal axes of the conventional cell.", "The remaining notes are on the crystal's structure and ground state.", "In a crystal of molecules, the gap in r²SCAN+rVV10 was typically 35 to 45% narrower than by G₀W₀ in our tests."], "values": {"electron_mass_mₑ": 3.4, "electron_masses_by_direction_mₑ": {"at 6° from a": 2.0, "along b": 3.0, "at 6° from the normal to the ab plane": 20}, "electron_density_of_states_mass_mₑ": 3.7, "effective_density_of_conduction_states_at_300_K_per_cm3": 1.8e+20, "conduction_bottom_at": "zone-boundary point k = (0.5, 0, 0)", "distance_to_the_next_conduction_band_eV": 0.28, "hole_mass_mₑ": 2.5, "hole_masses_by_direction_mₑ": {"at 9° from a": 1.5, "along b": 2.2, "at 9° from the normal to the ab plane": 11}, "hole_density_of_states_mass_mₑ": 2.8, "effective_density_of_valence_states_at_300_K_per_cm3": 1.2e+20, "valence_top_at": "zone-boundary point k = (0.5, 0, 0)", "distance_to_the_next_valence_band_eV": 0.32}, "structure": {"cell": {"a": 8.303, "b": 6.491, "c": 8.462, "beta": 106.76}, "sites": [["C", "2e", 0.0025, 0.25, 0.4815], ["C", "2e", 0.065, 0.25, 0.6521], ["C", "2e", 0.1129, 0.25, 0.3854], ["C", "2e", 0.2377, 0.25, 0.7258], ["C", "2e", 0.2848, 0.25, 0.4617], ["C", "2e", 0.3497, 0.25, 0.6322], ["H", "2e", 0.0628, 0.25, 0.2522], ["H", "2e", 0.4346, 0.25, 0.9435], ["H", "2e", 0.484, 0.25, 0.6919], ["H", "2e", 0.868, 0.25, 0.422], ["H", "4f", 0.2653, 0.1181, 0.9529], ["N", "2e", 0.3026, 0.25, 0.9045], ["Br", "2e", 0.4371, 0.25, 0.3321], ["Br", "2e", 0.7054, 0.25, 0.0603], ["Br", "2e", 0.9184, 0.25, 0.787]], "relaxed_in": "r²SCAN+rVV10", "starting_structure": "a measured one from the Crystallography Open Database"}, "ground_state": {"method": "r²SCAN+rVV10", "program": "dft", "energy_above_hull_meV_per_atom": 183, "magnetic_order": "none"}, "run_times": {"this_property": ["r²SCAN+rVV10 single point with band energies, 5 runs (32 atoms, 24 k-points): from 7 s (bands at 39 k-points) to 17 s (bands at 320 k-points) on 16 vCPUs (AMD EPYC), summing to 66 s.", "BoltzTraP2, band interpolation and Boltzmann transport (32 atoms, 6 bands, 528 irreducible k-points): 5 s on 4 vCPUs (AMD EPYC).", "Together these used 18 vCPU-minutes."]}}